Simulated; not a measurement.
{"formula": "Zr3Ni4Sb4", "space_group": "I-42m", "property": "Bader charges", "method": {"name": "r²SCAN, with Bader's analysis of the density", "program": "our DFT code", "known_error": "In our tests on over 100 crystals, our DFT code's and VASP's mean charges of an element differed by 0.01 e in the median, and by about 0.3 e at most, in perchlorates, where our DFT code's match a calculation with all the electrons."}, "notes": ["Sites are numbered by element in the order of the structure's list, and are given only where an element's atoms differ by 0.05 e or more.", "A Bader charge is not an oxidation state: in a salt it's usually smaller, and in an alloy it also counts how the atoms share the space.", "Our own script averages the atoms' charges, and gives any maximum of the density on a bond between two like atoms of a non-metal or metalloid to those atoms.", "The values leave out spin–orbit coupling."], "caution": "The crystal's structure or ground state is in some doubt; see the notes after the results.", "values": {"mean_charges_e": {"Zr": 1.57, "Ni": -0.71, "Sb": -0.47}, "charges_of_unlike_sites_e": {"Sb1": -0.51, "Sb2": -0.43}, "mean_basin_volumes_Å3": {"Zr": 14.5, "Ni": 16.3, "Sb": 28.1}}, "structure": {"cell": {"a": 6.071, "c": 12.002}, "sites": [["Zr", "2a", 0, 0, 0], ["Zr", "4d", 0, 0.5, 0.25], ["Ni", "8i", 0.2396, 0.2396, 0.1289], ["Sb", "4c", 0, 0.5, 0], ["Sb", "4e", 0, 0, 0.2629]], "relaxed_in": "r²SCAN", "starting_structure": "a calculated one from the Open Quantum Materials Database"}, "ground_state": {"method": "r²SCAN", "program": "our DFT code", "energy_above_hull_meV_per_atom": 0, "magnetic_order": "none"}, "notes_on_the_results": {"notes": ["The remaining notes are on the crystal's structure and ground state.", "Without spin–orbit coupling, a narrow gap in r²SCAN of a compound of Sb, Te, Hg or Tl can be too wide as well as too narrow."]}, "run_times": {"this_property": ["Our DFT code, r²SCAN single point with Bader charges (11 atoms, 200 k-points): 42 s on 4 vCPUs (AMD EPYC)."]}}